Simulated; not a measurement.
{"formula": "Cu3MnS4", "space_group": "Pmn2_1", "property": "electric field gradients and quadrupole couplings", "method": {"name": "r²SCAN", "program": "dft", "known_error": "In our tests on 74 crystals, none a known magnet or with a U, 83 quadrupole couplings lay typically 10% from the measured ones, but small ones can be far off, and in four salts with nearly degenerate d orbitals Fe's Mössbauer splittings were mostly 1.6 to 3 times too large."}, "notes": ["The gradients are for atoms at rest. Vzz is the tensor's principal value of largest size. A coupling is the size of eQVzz/h, for the isotope's tabulated quadrupole moment Q (Stone, IAEA, INDC(NDS)-0833, 2021). A site's number counts its element's sites in the structure's order.", "The gradients are those of the magnetic state, whose order, uneven filling of the orbitals or slight distortion can give a site a gradient or an asymmetry that the structure's symmetry forbids. Where it makes a site's atoms differ, the largest is given. An NQR line leaves out the hyperfine field of that order, which would split it.", "The remaining notes are on the crystal's structure and ground state.", "Without a U, r²SCAN can turn an insulating sulfide or selenide with moments into a metal, as r²SCAN did GaV₄S₈ in our tests, though most such metals had no gap in HSE06 either.", "r²SCAN can give a metal moments that are too large, or that the real one lacks, and can choose the wrong order."], "caution": "Some of these results are doubtful; see the notes after them.", "structure": {"cell": {"a": 7.421, "b": 6.386, "c": 6.211}, "sites": [["Cu", "2a", 0, 0.1729, 0], ["Cu", "4b", 0.2426, 0.3354, 0.5001], ["Mn", "2a", 0, 0.8304, 0.7329], ["S", "2a", 0, 0.168, 0.635], ["S", "2a", 0, 0.8319, 0.0933], ["S", "4b", 0.2537, 0.664, 0.6358]], "relaxed_in": "r²SCAN", "starting_structure": "a calculated one from the Alexandria database"}, "values": {"sites": {"Cu1": {"Vzz_1e21_V_per_m2": 3.03, "asymmetry": 0.24, "Vzz_axis": "at 15° to its shortest bond (to S)", "isotope": "63Cu", "quadrupole_coupling_size_MHz": 16.1, "highest_NQR_line_MHz": 8.14}, "Cu2": {"Vzz_1e21_V_per_m2": 2.57, "asymmetry": 0.11, "Vzz_axis": "at 78° to its shortest bond (to S)", "isotope": "63Cu", "quadrupole_coupling_size_MHz": 13.7, "highest_NQR_line_MHz": 6.85}, "Mn": {"Vzz_1e21_V_per_m2": 2.13, "asymmetry": 0.41, "isotope": "55Mn", "quadrupole_coupling_size_MHz": 17.0, "highest_NQR_line_MHz": 4.94}, "S1": {"Vzz_1e21_V_per_m2": 3.66, "asymmetry": 0.03, "isotope": "33S", "quadrupole_coupling_size_MHz": 6.14, "highest_NQR_line_MHz": 3.07}, "S2": {"Vzz_1e21_V_per_m2": 2.0, "asymmetry": 0.36, "isotope": "33S", "quadrupole_coupling_size_MHz": 3.36, "highest_NQR_line_MHz": 1.72}, "S3": {"Vzz_1e21_V_per_m2": 2.87, "asymmetry": 0.41, "isotope": "33S", "quadrupole_coupling_size_MHz": 4.81, "highest_NQR_line_MHz": 2.47}}}, "ground_state": {"method": "r²SCAN", "program": "dft", "energy_above_hull_meV_per_atom": 41, "magnetic_order": "ferromagnetic"}, "notes_on_the_results": {"notes": ["By Löwdin's projections, Cu1's d orbitals hold 9.63 electrons, and dxy + dx²−y² − (dxz + dyz)/2 − dz² is +0.05, with z along the axis of Vzz; Cu2's d orbitals hold 9.63 electrons, and dxy + dx²−y² − (dxz + dyz)/2 − dz² is +0.04, with z along the axis of Vzz. These counts move charge from anions to cations, so they compare only between sites with like neighbours, and to about 0.03 electron. A positive imbalance makes Vzz more positive, but uneven p orbitals, which aren't counted, often outweigh it.", "At Mn, S1, S2 and S3, a coarser mesh of k-points may change the gradient by up to a quarter, or by 0.04 × 10²¹ V/m² where it is small.", "The remaining notes are on the crystal's structure and ground state.", "Another structure of this formula, one built by analogy in space group I-42m, lies 26 meV per atom below the crystal."]}, "run_times": {"this_property": ["r²SCAN single point with electric field gradients, 2 runs (16 atoms, spin-polarised): 2.6 min (300 k-points) and 3.1 min (588 k-points) on 16 vCPUs (Intel Xeon).", "r²SCAN single point (16 atoms, 300 k-points, spin-polarised): 3.0 min on 16 vCPUs (Intel Xeon).", "Together these used 2.3 vCPU-hours."]}}